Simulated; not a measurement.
{"material": "P4/mmm CoPt(101) on Im-3m Mo(110)", "family": "joints between two conductors", "design": {"substrate": "Mo", "film": "CoPt", "fit": 1}, "method": "One abrupt interface between two stoichiometric slabs in vacuum, at 0 K, with the film strained to the substrate. Indices are on the axes of each space group's standard setting. Each crystal was relaxed beforehand in r²SCAN+rVV10 in VASP. The learned potential PET-MAD ranked its faces and endings, and with D3 chose the arrangement, and but for magnetic metals and some other magnets set the film's thinning and inner displacements and each slab's far face, which DFT holds as they are. r²SCAN+rVV10 in our DFT code (PAW, 480 eV, dipole correction) relaxed up to 6 Å on each side of the interface, and the same atoms of each slab alone, for up to three pairs of endings. The values are those of the pair with the highest work of separation less the cost of its two cuts, which is the potential's less what the bare slabs gain in DFT.", "check_against_measurements": {"summary": "The works were compared with published values for 30 pairs. The 6 pairs of solid elements, whose values rest on estimated surface energies, were 0.27 J/m² off (root mean square), but the 24 of a metal on a carbide, nitride or boride, mostly measured as liquid drops and then raised by 28% (the median by which the solid metals' calculated surface energies exceed their liquids' measured surface tensions), were 1.3 J/m² too high on average, and their differences hardly beat predicting none (1.15 against 1.26 J/m²). The work functions of 41 faces, nearly all of elements, were 0.31 eV off, and 0.11 eV too low on average. Works between other compounds, and the distance, are unchecked. About a fifth of the library was added after this comparison: most of its magnets, ordered alloys and semimetals, every crystal of over 24 atoms, and those with Pr, Nd or a noble gas.", "properties": {"work of separation": {"bar": "missed, with an error in a change of 1.18 J/m², against a bar of 0.45 and 1.44 for predicting no change", "least_change_taken_as_resolved": "1.45 J/m²"}, "contact potential": {"bar": "missed, with an error in a change of 0.41 eV, against a bar of 0.30 and 0.82 for predicting no change", "least_change_taken_as_resolved": "0.45 eV"}}}, "warnings": ["Nothing tests how far the two crystals would react in time, or whether this interface could be grown. Other faces, endings or oxygen contents can give very different values."], "substrate": {"formula": "Mo", "space_group": "Im-3m", "lattice_lengths_A": [3.149, 3.149, 3.149], "face": "(110)", "cells_in_the_ending": 1, "outer_planes_before_relaxing": "Mo, Mo at 2.2 Å", "bare_work_function_eV": 4.68}, "film": {"formula": "CoPt", "space_group": "P4/mmm", "lattice_lengths_A": [2.672, 2.672, 3.711], "face": "(101)", "cells_in_the_ending": 1, "outer_planes_before_relaxing": "CoPt, CoPt at 2.2 Å", "on_the_relaxed_bare_face": "each element's outermost atom lies at a depth of 0.0 Å for Pt and 0.1 Å for Co", "note": "The lattice lengths are the unstrained crystal's, and the bare levels the strained film's.", "bare_work_function_eV": 5.23}, "fit": "3 cells of CoPt(101) on 5 of Mo(110), with [11-1] along [1-13], in 35.1 Å² and 66 atoms; the film is strained by −0.6% and −3.8% in the plane and +2.4% along its normal", "values": {"work_of_separation_J_per_m2": 4.82, "shortest_distance_across_A": 2.42, "contact_potential_eV": 0.55}, "standard_errors": {}, "definitions": {"work_of_separation_J_per_m2": "The energy to part the interface into two relaxed slabs, with the film still strained.", "shortest_distance_across_A": "The shortest distance between an atom of the substrate and one of the film.", "contact_potential_eV": "The film's work function less the substrate's, on the bare faces that join."}, "search": ["the learned potential PET-MAD, with D3's dispersion, relaxed 32 placings, and has a work of separation of 5.58 J/m² for this one", "CoPt ends, before relaxing and in one cell of its face, in CoPt, CoPt at 2.2 Å", "CoPt's (101) is (111) on the fcc-like axes that are often used for it", "the potential has no spin, and was given Ni in place of Co", "in the search, ferromagnetic CoPt kept its bulk's structure throughout"], "other_endings": [], "bonding": "shortest distance across 2.42 Å (Co–Mo, the film's atom first); contacts within 1.17 times their covalent radii and 0.7 Å of both atoms' shortest: Co–Mo 14.3 per nm² at 2.42–2.99 Å, Pt–Mo 22.8 per nm² at 2.63–2.90 Å", "structure": {"cell_A": [[0.909, 5.142, 0.0], [-6.363, 2.571, 0.0], [0.0, 0.0, 38.4]], "symbols": "Mo Mo Mo Mo Mo Mo Mo Mo Mo Mo Mo Mo Mo Mo Mo Mo Mo Mo Mo Mo Mo Mo Mo Mo Mo Mo Mo Mo Mo Mo Co Pt Co Pt Co Pt Co Pt Co Pt Co Pt Co Pt Co Pt Co Pt Co Pt Co Pt Co Pt Co Pt Co Pt Co Pt Co Pt Co Pt Co Pt", "substrate_atoms": 30, "positions_from_the_learned_potential_A": [[-2.73, 3.86, 7.04], [-3.64, 2.57, 9.16], [-2.73, 3.86, 11.38], [-3.64, 2.57, 13.6], [-2.73, 3.86, 15.83], [-3.63, 2.55, 18.04], [-3.64, 6.43, 7.04], [-4.54, 5.14, 9.16], [-3.64, 6.43, 11.38], [-4.55, 5.14, 13.6], [-3.64, 6.42, 15.82], [-4.55, 5.08, 18.02], [-5.45, 3.86, 7.04], [0.91, 5.14, 9.16], [-5.45, 3.86, 11.38], [0.91, 5.14, 13.61], [-5.45, 3.85, 15.83], [0.9, 5.11, 17.99], [-0.0, 3.86, 7.04], [-0.91, 2.57, 9.16], [0.0, 3.86, 11.38], [-0.91, 2.57, 13.6], [-0.0, 3.86, 15.82], [-0.91, 2.62, 17.99], [-1.82, 1.29, 7.04], [-1.82, 5.14, 9.16], [-1.82, 1.29, 11.38], [-1.82, 5.14, 13.6], [-1.82, 1.3, 15.83], [-1.82, 5.2, 18.03], [-2.0, 5.66, 31.36], [-4.88, 2.23, 31.36], [-3.43, 1.98, 29.14], [-2.97, 4.55, 29.14], [-3.95, 3.44, 26.92], [-3.49, 6.02, 26.92], [-2.04, 5.76, 24.7], [-4.92, 2.34, 24.7], [-3.46, 2.09, 22.48], [-3.01, 4.66, 22.48], [-1.56, 4.41, 20.26], [-3.53, 6.12, 20.26], [-4.43, 4.8, 31.36], [-0.03, 3.95, 31.36], [-4.94, 6.27, 29.14], [-5.4, 3.7, 29.14], [-0.01, 0.02, 26.92], [0.45, 2.59, 26.92], [-4.46, 4.91, 24.7], [-0.07, 4.05, 24.7], [-4.98, 6.37, 22.48], [-5.43, 3.8, 22.48], [-3.98, 3.55, 20.26], [0.41, 2.69, 20.26], [-0.49, 1.38, 31.36], [-2.46, 3.09, 31.36], [-1.0, 2.84, 29.14], [-0.55, 5.41, 29.14], [-1.52, 4.3, 26.92], [-1.98, 1.73, 26.92], [-0.52, 1.48, 24.7], [-2.49, 3.19, 24.7], [-1.04, 2.94, 22.48], [-0.59, 5.51, 22.48], [-0.04, 0.12, 20.26], [-2.01, 1.83, 20.26]], "relaxed_positions_A": [[-2.73, 3.86, 7.04], [-3.64, 2.57, 9.16], [-2.73, 3.86, 11.38], [-3.63, 2.57, 13.6], [-2.72, 3.85, 15.78], [-3.62, 2.56, 18.0], [-3.64, 6.43, 7.04], [-4.54, 5.14, 9.16], [-3.64, 6.43, 11.38], [-4.55, 5.14, 13.6], [-3.64, 6.42, 15.83], [-4.54, 5.06, 17.97], [-5.45, 3.86, 7.04], [0.91, 5.14, 9.16], [-5.45, 3.86, 11.38], [0.91, 5.14, 13.61], [-5.46, 3.84, 15.81], [0.92, 5.11, 18.1], [-0.0, 3.86, 7.04], [-0.91, 2.57, 9.16], [0.0, 3.86, 11.38], [-0.9, 2.57, 13.6], [0.01, 3.86, 15.81], [-0.91, 2.62, 17.96], [-1.82, 1.29, 7.04], [-1.82, 5.14, 9.16], [-1.82, 1.29, 11.38], [-1.82, 5.14, 13.6], [-1.81, 1.28, 15.82], [-1.82, 5.14, 18.03], [-2.05, 5.76, 31.34], [-4.92, 2.33, 31.34], [-3.47, 2.08, 29.11], [-3.02, 4.65, 29.11], [-3.99, 3.55, 26.89], [-3.53, 6.12, 26.89], [-2.06, 5.8, 24.71], [-4.94, 2.37, 24.7], [-3.47, 2.11, 22.47], [-3.03, 4.7, 22.48], [-1.53, 4.27, 20.37], [-3.51, 6.13, 20.16], [-4.47, 4.91, 31.34], [-0.08, 4.05, 31.34], [-4.99, 6.37, 29.11], [-5.44, 3.8, 29.11], [-0.05, 0.12, 26.89], [0.4, 2.69, 26.89], [-4.47, 4.94, 24.73], [-0.09, 4.08, 24.7], [-4.99, 6.39, 22.51], [-5.45, 3.85, 22.57], [-3.97, 3.55, 20.31], [0.44, 2.65, 20.28], [-0.53, 1.48, 31.34], [-2.5, 3.19, 31.34], [-1.05, 2.94, 29.11], [-0.59, 5.51, 29.11], [-1.57, 4.4, 26.89], [-2.02, 1.83, 26.89], [-0.55, 1.5, 24.74], [-2.51, 3.23, 24.67], [-1.07, 2.95, 22.5], [-0.61, 5.55, 22.54], [-0.0, 0.06, 20.52], [-1.98, 1.71, 20.18]], "largest_force_eV_per_A": 0.073}, "run_times": ["structure search with the learned potential PET-MAD and D3 (66 atoms): 75 s on 16 vCPUs (AMD EPYC).", "r²SCAN+rVV10 relaxation of a slab in our DFT code, 3 runs (30 to 66 atoms): 20 to 2,440 s each on 16 vCPUs (AMD EPYC, Intel Xeon).", "r²SCAN+rVV10 single point of a slab in our DFT code, 3 runs (30 to 66 atoms): 17 to 590 s each on 16 vCPUs (AMD EPYC, Intel Xeon)."]}